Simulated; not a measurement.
{"what": "Modifying a surface, as before an etch: added Cl, on bare Ta(110)", "coverage": "6 Cl atoms in the cell, which is 6.5 per nm², or 1/2 for each (1×1) cell of the unreconstructed face", "series": "The coverage changes, through 1, 3, 4, 6, 9, 12 and 18 in the cell.", "method": "Plane-wave PAW DFT in our DFT code, with a smooth cutoff centred on 570 eV, a shifted 3×4 mesh, a dipole correction, and Gaussian smearing of 0.2 eV, extrapolated to zero. Slabs and gases were relaxed in r²SCAN+rVV10. RPBE and rev-vdW-DF2 are single points on the r²SCAN+rVV10 structures and lattice, and of those only rev-vdW-DF2 has dispersion. The cell keeps the untreated lattice, so a modified layer can be strained. Energies have no zero-point, thermal or spin–orbit terms, and none is a barrier. Each slab's energy had a search for lower electronic states, spin-polarised ones included. Each gas is the lowest of a few shapes, in each functional's own lowest spin, which needn't be the measured ground state.", "starting_surface": "Ta₆₀, over 92.0 Å². The slab was cut from the bulk crystal, with 5 atomic layers. The lowest 2 are held at the bulk's places.", "search": "Basin hopping with short anneals, on the learned potentials PET-MAD-XS and PET-MAD-S (1.6), which have no spin, tried 13,751 structures, with the added atoms on the surface, in its bonds and beneath it. The lowest structures at a lower coverage (repeated at other sites) were also tried here, first on a learned potential. The surface's own atoms could move, but none was added or lost. A structure didn't count if a molecule had come off, if two like added atoms had bonded, if one lay among the held atoms, or if it stood over 6 Å above the starting top. DFT calculated 15 of them and relaxed 13, with PET-MAD-S choosing the optimiser's steps. DFT ranked them without spin, apart from the few that had a search for lower states. The lowest in this cell needn't be the real surface's form, nor one that it can reach.", "known_errors": "This kind's check against measurements passed for structures, and missed for energies and levels. In r²SCAN+rVV10, 25 bond lengths of adatoms on metals, Si and Ge were off by a mean 1.3% (0.03 Å), and the commonest site was right in all 30 layers, though for I on Ni(100) the lowest structure was a rebuilt one, and not the measured overlayer. It overbound H, O, Cl and I on metals by a mean 12% of the bond to the free atom (0.41 eV in 14 cases, against a mark of 8%), and by 28% in the four with a halogen. On those 14, rev-vdW-DF2 erred by 12% and RPBE by 5%. They take the lowest calculated coverage, which can be below the measured one. In r²SCAN+rVV10, eight changes of a work function, ionisation energy or electron affinity were off by a mean 38% (0.51 eV, against a mark of 25%), and 11 of 12 measured signs were right. The largest error was 87% (2.6 eV), for O on diamond, where the search found a rebuilt layer that the real surface needn't have. Against nine measured enthalpies of reactions among main-group gases, the bare electronic energies were off by a mean 2% (0.16 eV) in r²SCAN+rVV10, 8% in RPBE, 5% in rev-vdW-DF2 and 2% in HSE06. Against four of tungsten's fluorides, which also lack spin–orbit coupling, r²SCAN+rVV10 overbound by a mean 7% (0.9 eV). Removal energies haven't been checked against measurements, and aren't etch rates. They can jump by several eV between coverages, with how well the hole heals. Of about 1,600 whose remaining atoms another calculation also reached, a fifth were over 10% lower with the rest in its lowest known form. RPBE's removal energies can be far below the others'. In one test each on Si, TiN and HfO₂, relaxing the slabs in RPBE at its own volume raised them by 1, 5 and 19% (up to 0.65 eV), which closed under a fifth of that difference. A second search, twice as hard and from another seed, ended over 0.05 eV a cell above or below the first in 3 of 78 plain overlayers, and in 33 of 76 rebuilt layers. Those 33 differed by a median 3% of the mean reaction energy (0.04 eV), and four by over 10%. On the same structures and one k-point, VASP differed from our DFT code by a mean 0.7% in both 173 reaction energies (0.01 eV) and 100 removal energies (0.03 eV).", "lowest_structure_in_r²SCAN+rVV10": "The added atoms lie on the surface, and break none of its back bonds.", "reaction_energies_eV (negative is downhill)": [{"reaction": "1/2 Cl₂(g) → Cl(surface)", "mean_from_the_starting_surface": {"r²SCAN+rVV10": -3.64, "RPBE": -2.8, "rev-vdW-DF2": -3.28}, "methods_on_its_sign": "they agree", "mean_from_4_to_6_in_the_cell": {"r²SCAN+rVV10": -3.48, "RPBE": -2.63, "rev-vdW-DF2": -3.12}}, {"reaction": "Cl(g) → Cl(surface)", "mean_from_the_starting_surface": {"r²SCAN+rVV10": -4.95, "RPBE": -4.09, "rev-vdW-DF2": -4.69}, "methods_on_its_sign": "they agree"}, {"reaction": "HCl(g) → Cl(surface) + 1/2 H₂(g)", "mean_from_the_starting_surface": {"r²SCAN+rVV10": -2.68, "RPBE": -1.89, "rev-vdW-DF2": -2.42}, "methods_on_its_sign": "they agree"}], "taking_off_an_atom": {"about": "The energy to take one atom of the surface into the gas, alone or with ligands from within 5 Å. PET-MAD-S ranked up to 12 unlike atoms that have enough within that reach, mostly with only their own and the nearest others, and DFT relaxed what the easiest of those left behind. That had no further search, so each value is an upper bound on its reaction's energy in this cell. A lone atom was taken from a modified site. Bonds and moves are net changes, since a like atom can drop into the hole. Only these products were tried.", "from_this_surface": [{"leaves_as": "Ta(g)", "its_unpaired_electrons_in_r²SCAN+rVV10": 3, "energy_eV": {"r²SCAN+rVV10": 9.42, "RPBE": 8.28, "rev-vdW-DF2": 9.27}, "methods_on_the_sign": "they agree", "bonds_cut": {"Ta–Ta": 6, "Ta–Cl": 1}, "atoms_tried": 11, "largest_move_of_the_rest_Å": 0.23}, {"leaves_as": "TaCl₃(g)", "its_unpaired_electrons_in_r²SCAN+rVV10": 2, "energy_eV": {"r²SCAN+rVV10": 9.23, "RPBE": 6.42, "rev-vdW-DF2": 8.55}, "methods_on_the_sign": "they agree", "bonds_cut": {"Ta–Ta": 6, "Ta–Cl": 9}, "net_bonds_gained_by_the_rest": {"Ta–Cl": -2}, "its_ligands": "It had none of its 3 ligands, and took 3 from other atoms.", "atoms_tried": 12, "largest_move_of_the_rest_Å": 1.61}, {"leaves_as": "TaCl₅(g)", "its_unpaired_electrons_in_r²SCAN+rVV10": 0, "energy_eV": {"r²SCAN+rVV10": 10.8, "RPBE": 7.05, "rev-vdW-DF2": 9.56}, "methods_on_the_sign": "they agree", "bonds_cut": {"Ta–Ta": 6, "Ta–Cl": 15}, "net_bonds_gained_by_the_rest": {"Ta–Cl": -1}, "its_ligands": "It had none of its 5 ligands, and took 5 from other atoms.", "atoms_tried": 8, "largest_move_of_the_rest_Å": 0.44, "with_the_rest_in_its_lowest_known_form": {"about": "Another calculation reached a lower structure of the remaining atoms, by taking Ta off the surface with added Cl (1 in the cell). Getting there from this one may take several hops, which weren't calculated.", "energy_eV": {"r²SCAN+rVV10": 10.45, "RPBE": 6.7, "rev-vdW-DF2": 9.24}, "doubts": ["Some of these results are doubtful; see the notes after them."], "notes_on_the_results": {"doubts": ["It's magnetic in r²SCAN+rVV10 (0.8 μB over all atoms) but hardly or not at all in RPBE, so that may be r²SCAN's known excess of magnetism."]}}}], "from_the_starting_surface": [{"leaves_as": "Ta(g)", "its_unpaired_electrons_in_r²SCAN+rVV10": 3, "energy_eV": {"r²SCAN+rVV10": 9.87, "RPBE": 8.85, "rev-vdW-DF2": 9.7}, "methods_on_the_sign": "they agree", "bonds_cut": {"Ta–Ta": 6}, "atoms_tried": 2, "largest_move_of_the_rest_Å": 0.15}]}, "the_modified_layer": {"about": "All in r²SCAN+rVV10, as means over each group. For the surface's own atoms, two numbers are the values before and after the modification. Bonds are judged by distance. A back bond joins two of the starting surface's atoms, other than H and terminal groups, and counts as broken once it's 25% longer or another atom has gone into it. ICOHP (more negative for a stronger covalent bond, and not a bond energy) and the bond order ICOBI come from our DFT code's own, still provisional projection, and compare only between bonds of the same elements. Bader's charges are left out where their basins are in doubt. Löwdin's depend on the projection, and show only trends.", "added_atoms": [{"atoms": "3 Cl, bonded to 3 Ta", "height_over_those_Å": 1.87, "Bader_charge_e": -0.7, "Löwdin_charge_e": -0.17, "Cl–Ta": {"length_Å": 2.564, "range_Å": [2.53, 2.6], "ICOHP_eV": -2.49, "ICOBI": 0.34}}, {"atoms": "2 Cl, bonded to 3 Ta", "height_over_those_Å": 1.86, "Bader_charge_e": -0.7, "Löwdin_charge_e": -0.17, "Cl–Ta": {"length_Å": 2.566, "range_Å": [2.53, 2.61], "ICOHP_eV": -2.48, "ICOBI": 0.34}}, {"atoms": "1 Cl, bonded to 4 Ta", "height_over_those_Å": 1.76, "Bader_charge_e": -0.71, "Löwdin_charge_e": -0.17, "Cl–Ta": {"length_Å": 2.705, "range_Å": [2.54, 2.96], "ICOHP_eV": -1.87, "ICOBI": 0.25}}], "lowest_and_highest_added_atom_over_the_starting_top_Å": [1.8, 2.02], "mean_distance_to_the_nearest_like_added_atom_Å": {"Cl": 3.37}, "the_surface's_atoms": [{"atoms": "4 Ta, bonded to 1 Cl of the added atoms", "rise_Å": -0.02, "Bader_charge_e": [-0.12, 0.12], "change_of_Löwdin_charge_e": 0.1, "back_bonds_an_atom": {"before": 6.0, "kept": 6.0}, "kept_back_bonds": {"to": "Ta", "length_Å": [2.825, 2.82], "ICOHP_eV": [-2.38, -2.33], "ICOBI": [0.576, 0.551]}}, {"atoms": "6 Ta, bonded to 2 Cl of the added atoms", "rise_Å": 0.11, "Bader_charge_e": [-0.12, 0.3], "change_of_Löwdin_charge_e": 0.14, "back_bonds_an_atom": {"before": 6.0, "kept": 6.0}, "kept_back_bonds": {"to": "Ta", "length_Å": [2.825, 2.858], "ICOHP_eV": [-2.38, -2.15], "ICOBI": [0.576, 0.517]}}, {"atoms": "1 Ta, bonded to 3 Cl of the added atoms", "rise_Å": 0.18, "Bader_charge_e": [-0.12, 0.46], "change_of_Löwdin_charge_e": 0.21, "back_bonds_an_atom": {"before": 6.0, "kept": 6.0}, "kept_back_bonds": {"to": "Ta", "length_Å": [2.825, 2.901], "ICOHP_eV": [-2.38, -1.97], "ICOBI": [0.576, 0.479]}}], "broken_back_bonds_in_the_cell": 0}, "levels_eV": {"work_function_before_and_after": {"r²SCAN+rVV10": [4.94, 4.11], "RPBE": [4.63, 3.91], "rev-vdW-DF2": [4.93, 4.24]}, "its_change": {"r²SCAN+rVV10": -0.83, "RPBE": -0.72, "rev-vdW-DF2": -0.69}}, "other_structures": {"others_that_r²SCAN+rVV10_relaxed_to_within_0.01_to_0.2_eV_a_cell": 3, "some_with_other_sites_or_bonds (which needn't be the next lowest)": [{"r²SCAN+rVV10_energy_above_this_one_eV_a_cell": 0.3, "added_atoms": "6 Cl bonded to 3 Ta. Broken bonds of the surface's own: 0."}]}, "structure": {"about": "Relaxed in r²SCAN+rVV10, in Cartesian Å, and without its 36 deepest atoms.", "cell": [[10.924, 0.0, 0.0], [-3.972, 8.427, 0.0], [0.0, 0.0, 29.0]], "added": ["Cl 6.31 2.20 13.22", "Cl 7.21 7.84 13.20", "Cl 3.70 7.54 13.18", "Cl 3.30 0.67 13.15", "Cl -2.13 4.69 13.14", "Cl 3.54 4.13 13.00"], "others": ["Ta 4.47 2.12 11.38", "Ta 5.48 7.75 11.36", "Ta 7.41 3.50 11.35", "Ta 1.48 0.72 11.33", "Ta 2.44 6.30 11.31", "Ta 6.93 0.67 11.27", "Ta 7.92 6.29 11.27", "Ta -0.46 4.94 11.26", "Ta 0.06 7.66 11.18", "Ta 1.89 3.51 11.18", "Ta 5.06 4.96 11.11", "Ta -0.98 2.12 11.08", "Ta 3.97 7.01 9.01", "Ta 2.99 1.40 9.00", "Ta 5.95 2.81 8.99", "Ta -1.98 4.21 8.99", "Ta 0.00 0.00 8.98", "Ta 3.48 4.21 8.97", "Ta 8.43 1.39 8.97", "Ta -1.48 7.02 8.97", "Ta 1.49 8.42 8.96", "Ta 1.00 5.62 8.95", "Ta 6.49 5.63 8.93", "Ta 0.49 2.80 8.91"]}, "run_times": ["r²SCAN+rVV10 relaxation of the starting surface in our DFT code, with other functionals' single points (60 atoms): 2,063 s on 32 vCPUs (Intel Xeon).", "r²SCAN+rVV10 relaxations of a gas in our DFT code, with other functionals' single points, 7 runs (1 to 6 atoms): 29 to 1,002 s each on 8 vCPUs (AMD EPYC, AMD EPYC 9755).", "relaxations with the treatment undone, on the learned potential PET-MAD-S (1.6): 13 s on 32 vCPUs (AMD EPYC 9755).", "r²SCAN+rVV10 relaxations of the surfaces that products leave behind, in our DFT code, with other functionals' single points, 2 runs (59 to 60 atoms): 3,716 to 12,830 s each on 32 vCPUs (Intel Xeon).", "basin hopping on the learned potentials PET-MAD-XS and PET-MAD-S (1.6), 2 runs (66 atoms): 513 to 903 s each on 16 vCPUs (AMD EPYC).", "r²SCAN+rVV10 relaxations of a coverage's candidates in our DFT code, with other functionals' single points (66 atoms): 9,844 s on 32 vCPUs (Intel Xeon).", "relaxations with a learned potential, and not DFT (66 atoms): 1 s on one shared H100."]}